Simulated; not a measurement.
{"film": "amorphous In–Zn oxide (In:Zn = 1:1)", "defect": "one added H", "method": "Plane-wave PAW DFT in VASP 6.6.1, with the potentials In_d, Ga_d_GW, Zn, O and H, at 450 eV, in a periodic amorphous cell of about 72 metal atoms, made self-consistent at the one k-point (¼, ¼, ¼). Each run begins with a rough one in PBEsol, which in a charged cell gives a BRMIX warning, as it starts from neutral atoms. Every run is a single point at a structure that r²SCAN relaxed in our DFT code, in a cell that a learned potential had quenched. A defect's structure is a minimum from a search about one site. It needn't be the lowest there, nor its charge the stable one. The cell has one defect for about 100 O, and a uniform background cancels any charge. Its O are matched to the perfect film's by the least movement, which also names any vacant site, and a distance from the defect is from the nearest of that site and its H. r²SCAN and LAK are meta-GGAs, and HSE06 is a screened hybrid. A quadrupole coupling, as NMR sees it, is C_Q = eQV_zz/h, where V_zz is the largest principal value in size of the electric field gradient at the nucleus, with the atoms at rest and no spin. η is that tensor's asymmetry, from 0 to 1, and near 1 the sign of C_Q means little. Q is 2.85783 for ²H, −25.58 for ¹⁷O, 772 for ¹¹⁵In, 107 for ⁷¹Ga and 122 for ⁶⁷Zn, in mb (Pyykkö, Mol. Phys. 116, 1328, 2018), the last good to 8%. The cores are frozen, so their polarisation is left out. The atoms described are any H, any hydroxyl's O, the nearest metal to any H on metal and, where electrons are trapped, the nearby metal or pair of metals whose spheres gain most s electrons in r²SCAN. Beside an H, those must also match the metals that hold the electrons in our DFT code. If that leaves no O or no metal, the most changed one is added, which is that within 4 Å whose 1s level the defect moves most, up or down. In, Ga and Zn count as bonded to O within 2.65, 2.35 and 2.5 Å, and to H within 2.45, 2.2 and 2.25, and H to O within 1.3.", "film's_making": "The film is modelled by 7 cubic, periodic and stoichiometric cells of 162 atoms, with no surface and no hydrogen of their own. A learned potential cooled each from a melt, at 10 K/ps from 1,900 to 700 K, at no pressure. 5 more of this film's cells were dropped for beginning to crystallise. r²SCAN relaxed the cells to zero pressure, though a cube keeps a shear stress of about 1 GPa, and aged them: it put a vacancy (neutral, and +2) or a proton at each O, or a hydride beside each metal atom, relaxed, undid that and relaxed again, and kept any form that was over 0.04 eV lower with no O–O or metal–metal bond. A wider search can still find lower ones. A sputtered or ALD film isn't made so, and its structure may differ.", "known_errors": "Against PySCF's r²SCAN with all electrons in 11 small molecules, the gradients at In, Ga and Zn were on average 10 to 12% too small with the usual potentials, and 2 to 4% with semicore ones, which free the next s and p shells. With either they were about 4% too small at O, and 3% too large at H. In four cells of amorphous InGaZnO₄, semicore potentials raised In's by 10%, Ga's by 9% and Zn's by 4%. No value here is corrected for that. In five defects' cells with the usual potentials, a cutoff of 600 eV or four k-points moved an element's in r²SCAN by under 1% on average. No larger cell was tried, and no second code has repeated a film.", "lab_check": "Against seven measured couplings of Zn, Ga and O in crystalline oxides and hydroxides, r²SCAN's median miss was 20%, which misses our bar of 15%, LAK's 20% and HSE06's 18%. r²SCAN's were 20 to 26% too small at three Ga, 43% at the one Zn, and up to 17% too large at three O. With semicore potentials, which we tried afterwards, its median miss was 18%. We found none at In or H, or in a film.", "series": "Quadrupole couplings: added H atoms in amorphous In–Zn oxide (In:Zn = 1:1)", "cell": {"name": "cell 5, site 97", "atoms_with_no_defect": "In36 Zn36 O90", "side_Å": 12.79, "film's_density_g/cm³": 6.32}, "charge": "−1", "hydrogen_is": "a hydroxyl", "atoms_within_4_Å_of_the_defect_or_described_below,_by_their_numbers_in_this_cell,_xyz_in_Å": "H 162: 0.00 0.00 0.00; O 122: -0.07 0.38 0.94; O 132: 0.09 -0.78 -1.37; In 1: -1.80 -0.90 1.48; In 21: 2.11 -1.20 -0.68; O 141: -0.51 2.36 -1.05; In 19: -1.39 2.13 0.94; Zn 47: 1.44 2.32 -0.70; O 144: -2.80 0.67 0.12; In 15: -0.14 0.82 -2.78; Zn 53: -1.04 -2.45 -1.61; O 126: 1.46 -2.85 0.50; O 109: -1.82 -2.67 0.35; In 23: 0.14 0.49 3.30; O 97: 2.37 2.23 1.01; O 78: -0.56 -1.52 3.02; O 106: -1.92 0.95 2.74; O 88: 1.99 1.45 -2.47; O 161: 2.10 -0.36 3.15; O 81: 3.56 -1.25 1.12; In 18: 3.43 0.67 1.94; In 28: 3.96 0.42 -1.98", "about_this_form": ["A wider search in r²SCAN has since found a lower form at this site and charge.", "In r²SCAN this form's highest filled level lies over the conduction edge or within 0.3 eV of it, so in a larger cell the band may take its electrons.", "Its H is bonded as at charge +1, and metals nearby trap the two further electrons. Except in Ga-rich films with no In, such forms nearly always lie over their site's form at +1 in HSE06, even with the Fermi level at the conduction edge."], "nuclei": [{"nucleus": "²H of atom 162", "is": "a hydroxyl's H", "neighbours_(and_how_many_O_each_metal_has)": "nearest O at 1.020 and 1.58 Å; its O has In at 2.20 Å (6 O), In at 2.22 Å (6 O), In at 2.37 Å (6 O)", "C_Q_MHz": {"r²SCAN": 0.152, "LAK": 0.148, "HSE06": 0.152}, "η": {"r²SCAN": 0.01, "LAK": 0.01, "HSE06": 0.01}}, {"nucleus": "¹⁷O of atom 122", "is": "a hydroxyl's O", "neighbours_(and_how_many_O_each_metal_has)": "In at 2.20 Å (6 O), In at 2.22 Å (6 O), In at 2.37 Å (6 O); H at 1.020 Å", "from_the_defect_Å": 1.02, "in_the_perfect_film": "In at 2.21 Å (6 O), In at 2.21 Å (6 O), In at 2.29 Å (6 O), In at 2.30 Å (6 O)", "moved_from_there_Å": 0.29, "in_the_perfect_film_in_r²SCAN": {"C_Q_MHz": -1.93, "η": 0.47}, "C_Q_MHz": {"r²SCAN": -4.63, "LAK": -4.86, "HSE06": -4.62}, "η": {"r²SCAN": 0.24, "LAK": 0.21, "HSE06": 0.26}}, {"nucleus": "¹¹⁵In of atom 21", "is": "a metal with a share of the trapped electrons", "neighbours": "O at 2.13, 2.18, 2.18 and 2.31 Å; nearest metal In at 2.78 Å", "from_the_defect_Å": 2.52, "in_the_perfect_film": "O at 2.10, 2.14, 2.21, 2.29, 2.29 and 2.32 Å; nearest metal In at 3.23 Å", "moved_from_there_Å": 0.8, "s_electrons_gained_in_r²SCAN": 0.16, "in_the_perfect_film_in_r²SCAN": {"C_Q_MHz": 167, "η": 0.62}, "C_Q_MHz": {"r²SCAN": -233, "LAK": -253, "HSE06": -256}, "η": {"r²SCAN": 0.79, "LAK": 0.72, "HSE06": 0.77}}, {"nucleus": "¹¹⁵In of atom 28", "is": "a metal with a share of the trapped electrons", "neighbours": "O at 2.17, 2.18, 2.28, 2.31 and 2.44 Å; nearest metal In at 2.78 Å", "from_the_defect_Å": 4.45, "in_the_perfect_film": "O at 2.13, 2.21, 2.22, 2.24, 2.28 and 2.29 Å; nearest metal Zn at 2.93 Å", "moved_from_there_Å": 0.18, "s_electrons_gained_in_r²SCAN": 0.12, "in_the_perfect_film_in_r²SCAN": {"C_Q_MHz": 172, "η": 0.96}, "C_Q_MHz": {"r²SCAN": -241, "LAK": -253, "HSE06": -262}, "η": {"r²SCAN": 0.7, "LAK": 0.64, "HSE06": 0.65}}], "other_atoms_within_4_Å": {"columns": "the atom (and its neighbours), its distance from the defect in Å, C_Q in MHz in the perfect film in r²SCAN, the same here in r²SCAN, LAK and HSE06, and η here in r²SCAN", "rows": ["O 132 (In2Zn) 1.58 5.04 3.25 2.92 3.45 0.46", "In 1 (6 O) 2.50 232 135 135 144 0.68", "O 141 (In3Zn) 2.63 -2.15 2.12 1.99 2.26 0.39", "In 19 (6 O) 2.72 -119 193 192 206 0.48", "Zn 47 (4 O) 2.82 -15.5 18.4 18.8 18.6 0.90", "O 144 (In3Zn) 2.88 3.89 3.50 -3.29 3.76 0.98", "In 15 (6 O) 2.90 156 185 183 194 0.59", "Zn 53 (4 O, was 5 O) 3.11 20.3 20.4 20.9 20.9 0.61", "O 126 (In4) 3.24 2.63 2.78 2.49 3.06 0.71", "O 109 (In2Zn2) 3.25 2.10 2.53 2.29 2.65 0.14", "In 23 (6 O) 3.34 -213 150 147 157 0.70", "O 97 (In2Zn2) 3.41 3.77 4.48 4.25 4.64 0.61", "O 78 (In3, was In4) 3.43 2.66 3.86 3.42 4.20 0.80", "O 106 (In3Zn) 3.48 -2.27 -1.90 -1.86 -1.90 0.75", "O 88 (In3Zn) 3.49 -2.04 1.94 1.91 2.02 0.75", "O 161 (In4) 3.80 -3.35 2.43 2.26 2.57 0.79", "O 81 (In3Zn) 3.94 2.86 -1.99 -1.97 -2.32 0.70", "In 18 (4 O) 4.00 -207 -285 -280 -299 0.66"]}, "run_times": ["r²SCAN ground state, with core levels and field gradients, in VASP, 2 runs (162 to 163 atoms): 468 to 1,143 s each on 16 vCPUs (AMD EPYC).", "LAK ground state, with core levels and field gradients, in VASP (163 atoms): 760 s on 16 vCPUs (AMD EPYC).", "HSE06 ground state, with core levels and field gradients, in VASP (163 atoms): 3,102 s on 16 vCPUs (AMD EPYC)."]}